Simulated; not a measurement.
{"formula": "Ir3PtCu2B3", "space_group": "Amm2", "property": "Mössbauer parameters", "of": {"nucleus": "193Ir"}, "method": {"name": "r²SCAN", "program": "dft", "known_error": "These runs use's own PAW data, which differ from the ground state's."}, "notes": ["Spin–orbit coupling is left out, which can move the gradients at and beside Ir and Pt. In our tests it moved some heavy elements' by next to nothing, and Bi's in Bi₂Se₃ by over half."], "values": {"sites": {"Ir1": {"isomer_shift_mm_per_s": -0.64, "quadrupole_splitting_mm_per_s": -0.76, "Vzz_1e21_V_per_m2": -4.9, "asymmetry": 0.22, "Vzz_axis": "along c"}, "Ir2": {"isomer_shift_mm_per_s": -0.62, "quadrupole_splitting_mm_per_s": -1.61, "Vzz_1e21_V_per_m2": -10.3, "asymmetry": 0.28, "Vzz_axis": "along a"}, "Ir3": {"isomer_shift_mm_per_s": -0.18, "quadrupole_splitting_mm_per_s": -1.06, "Vzz_1e21_V_per_m2": -6.87, "asymmetry": 0.07, "Vzz_axis": "along a"}}, "mean_isomer_shift_mm_per_s": -0.48}, "structure": {"cell": {"a": 2.803, "b": 2.881, "c": 25.373}, "sites": [["Ir", "2a", 0, 0, 0], ["Ir", "2a", 0, 0, 0.3983], ["Ir", "2b", 0.5, 0, 0.1009], ["Pt", "2b", 0.5, 0, 0.7017], ["Cu", "2a", 0, 0, 0.2733], ["Cu", "2b", 0.5, 0, 0.8278], ["B", "2a", 0, 0, 0.1626], ["B", "2b", 0.5, 0, 0.5393], ["B", "2b", 0.5, 0, 0.9314]], "relaxed_in": "r²SCAN", "starting_structure": "a calculated one, made by putting other elements into a structure from the Materials Project or the Crystallography Open Database and relaxing it with the learned potential PET-OMat"}, "ground_state": {"method": "r²SCAN", "program": "dft", "energy_above_hull_meV_per_atom": 50, "magnetic_order": "none"}, "notes_on_the_results": {"notes": ["The parameters are for atoms at rest. Velocities are for the γ ray of 73 keV. The splitting has the sign of eQVzz, for the ground level's tabulated quadrupole moment Q of +751 mb (Stone, IAEA, INDC(NDS)-0833, 2021). A site's number counts its element's sites in the structure's order.", "By Löwdin's projections in the DFT code, Ir1's d orbitals hold 7.79 electrons, and dxy + dx²−y² − (dxz + dyz)/2 − dz² is −0.14, with z along the axis of Vzz; Ir2's d orbitals hold 7.94 electrons, and dxy + dx²−y² − (dxz + dyz)/2 − dz² is +0.19, with z along the axis of Vzz; Ir3's d orbitals hold 7.85 electrons, and dxy + dx²−y² − (dxz + dyz)/2 − dz² is −0.07, with z along the axis of Vzz. These counts move charge from anions to cations, so they compare only between sites with like neighbours, and to about 0.03 electron. A positive imbalance makes Vzz more positive, but uneven p orbitals, which aren't counted, often outweigh it.", "The isomer shift is against Ir metal, from the density at the nucleus by a straight line that is fitted to the measured shifts of 7 sites. So few sites make the known error itself unsure, and five of them are complex ions, which we calculated in salts of our own choice."]}, "run_times": {"this_property": ["r²SCAN single point with electric field gradients (9 atoms, 3,808 k-points): 4.4 min on 4 vCPUs (Intel Xeon).", "r²SCAN single point with electric field gradients on a coarser k-mesh as a check (9 atoms, 1,872 k-points): 2.3 min on 4 vCPUs (Intel Xeon).", "r²SCAN single point (9 atoms, 864 k-points): 68 s on 4 vCPUs (AMD EPYC).", "Together these used 31 vCPU-minutes."]}}